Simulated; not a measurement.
{"formula": "Sr2Hf3O8", "space_group": "C2/m", "property": "relaxed structure and formation energy", "method": {"name": "r²SCAN", "program": "dft", "known_error": "On oxides and halides in our tests, it missed measured formation enthalpies by 0.07 eV per atom and volumes by 1% on average. Its competing phases and elements may have used one too. Put on one zero, their energies agreed within 0.13 meV per atom in nine of ten, but about one magnetic run in fifty ended in another state."}, "notes": ["A learned potential took the relaxation's first steps, and DFT finished it. No distortion of lower symmetry was looked for, except any that an order of spins or orbitals brings, so the crystal may be unstable against one.", "The values with spin–orbit coupling rest on a further run, with no atom moved. All the others leave it out.", "The hull is built from a list of measured and predicted phases of these elements, in the same method. Most of those were relaxed by a learned potential and then loosely by DFT, which in a few left the potential's cell as it was.", "In our tests the cohesive energies of 22 transition metals missed by 0.4 eV per atom on average, and a compound carries its elements' errors in proportion.", "A label such as Hf1 counts that element's sites, in the structure's order.", "The formation energy is relative to fcc Sr (ferromagnetic in r²SCAN, unlike the real metal; the moments lower that metal by about 8 meV per Sr atom), hcp Hf and O₂ molecules.", "Our list of phases has no other structure of this formula, so none was compared.", "The gap in r²SCAN is typically 20 to 30% too narrow, by our tests."], "structure": {"cell": {"a": 11.859, "b": 6.515, "c": 5.451, "beta": 110.71}, "sites": [["Sr", "4i", 0.2798, 0, 0.8409], ["Hf", "2a", 0, 0, 0], ["Hf", "4h", 0, 0.2629, 0.5], ["O", "4i", 0.0961, 0, 0.4071], ["O", "4i", 0.3969, 0, 0.5445], ["O", "8j", 0.1027, 0.2169, 0.8912]], "relaxed_in": "r²SCAN", "before_relaxation": {"source": "a calculated one from the Alexandria database", "space_group": "C2/m", "cell": {"a": 11.951, "b": 6.54, "c": 5.479, "beta": 110.68}, "sites": [["Sr", "4i", 0.28, 0, 0.8402], ["Hf", "2a", 0, 0, 0], ["Hf", "4h", 0, 0.2625, 0.5], ["O", "4i", 0.0958, 0, 0.4063], ["O", "4i", 0.3977, 0, 0.5456], ["O", "8j", 0.1024, 0.2168, 0.8909]]}}, "values": {"formation_energy_eV_per_atom": -3.618, "energy_above_hull_meV_per_atom": 69, "cohesive_energy_eV_per_atom": 7.11, "band_gap_eV": 4.85, "gap_is_direct": false, "least_direct_gap_eV": 5.07, "density_g_per_cm3": 7.07, "volume_Å3_per_atom": 15.15, "magnetic_order": "none", "formation_energy_with_spin_orbit_eV_per_atom": -3.615, "band_gap_with_spin_orbit_eV": 4.85, "least_direct_gap_with_spin_orbit_eV": 5.05, "dimensions_of_bonding": 3, "is_polar": false, "nearest_neighbours_Å": {"Hf–O": 2.04, "Sr–O": 2.46}, "neighbours": {"Sr": "6 O at 2.46 to 2.63 Å [SrO₆ trigonal prism]", "Hf1": "6 O (4 at 2.08 and 2 at 2.11 Å) [HfO₆ octahedron, angles 82 to 98°]", "Hf2": "6 O (2 at 2.04, 2 at 2.07 and 2 at 2.21 Å) [HfO₆ octahedron, angles 79 to 100°]", "O1": "3 Hf (1 at 2.11 and 2 at 2.21 Å) and 1 Sr at 2.59 Å", "O2": "2 Hf at 2.04 Å (99° apart) and 1 Sr at 2.47 Å", "O3": "2 Hf at 2.07 and 2.08 Å (102° apart) and 2 Sr at 2.46 and 2.63 Å"}, "shortest_distances_of_other_pairs_Å": {"Hf–Hf": 3.09, "Sr–Hf": 3.61, "Sr–Sr": 3.87}, "lowest_mixture_of_other_formulas": [{"formula": "SrHfO3", "space_group": "Pnma", "share_of_atoms": 0.769, "formation_energy_eV_per_atom": -3.652, "structure_is_from": "the Materials Project"}, {"formula": "HfO2", "space_group": "P2_1/c", "share_of_atoms": 0.231, "formation_energy_eV_per_atom": -3.802, "structure_is_from": "the Materials Project"}], "energy_above_that_mixture_meV_per_atom": 69}, "notes_on_the_results": {"notes": ["Through its 6 O, Sr shares edges with 2 Sr and 3 Hf, and corners with 7 Hf. Through its 6 O, Hf1 shares edges with 2 Sr and 4 Hf, and corners with 6 Sr. Through its 6 O, Hf2 shares edges with 2 Sr and 4 Hf, and corners with 4 Sr.", "The relaxed crystal is itself among the listed phases, one from Alexandria.", "No moments survive from a start with parallel spins.", "The band gap is indirect, from a point near k = (0, 0.49, 0.5) to the zone-boundary point k = (0, 0, 0.5). The least direct gap lies at a point near k = (0.21, 0.02, −0.48). Here k is in the reciprocal axes of the conventional cell."]}, "run_times": {"relaxation_and_ground_state": ["The learned potential PET-MAD, first guess at the structure, which DFT may not use (13 atoms): 12 s on 4 vCPUs (AMD EPYC).", "r²SCAN single point, 3 runs (13 atoms): from 7 s (32 k-points) to 19 s (216 k-points) on 4 vCPUs (AMD EPYC), summing to 38 s.", "r²SCAN relaxation (13 atoms, 48 k-points, 6 steps): 14 s on 4 vCPUs (AMD EPYC).", "r²SCAN single point with band energies (13 atoms, 48 k-points, bands at 117 k-points): 9 s on 16 vCPUs (AMD EPYC).", "r²SCAN single point with band energies, 2 runs (13 atoms, 48 k-points): 10 s (bands at 15 k-points) and 14 s (bands at 43 k-points) on 4 vCPUs (AMD EPYC).", "r²SCAN+SOC single point with band energies (13 atoms, 32 k-points, bands at 12 k-points): 10 s on 16 vCPUs (AMD EPYC).", "Together these used 11 vCPU-minutes."]}}